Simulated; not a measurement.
{"step": "Ni(iPr-dad)2* → Ni(CH3CH(CH3)NCHCHNC(CH3)CH3)(iPr-dad)* + H*", "covered_by": "Ni*, 36 in the cell, or 21.9 a nm²", "abbreviations": {"iPr-dad": "1,4-diisopropyl-1,4-diazabutadiene, C8H16N2"}, "face": "NiAl(110)", "about": "Part of a network of reactions for the thermal atomic layer deposition of NiAl on itself. The slab was cut from the crystal at rev-vdW-DF2's lattice (a = 2.881 Å), and is 6.2 Å thick, with its lowest 50% of atoms held and Al and Ni outermost. In rev-vdW-DF2 it had the lowest surface energy of 8 endings of 5 low-index faces that aren't polar, each in its smallest cell, at chemical potentials midway between those of the film's equilibria with its two neighbouring solids. In rev-vdW-DF2's tests of this slab with Cl, CO and an adatom, a finer k-mesh than the energies' moved an energy of adsorption by up to 0.02 eV (1.2%), a wider cell (where the site was the same) by 0.01 eV (1.1%), and more held layers by 0.04 eV (2.9%), where the percentages are of those energies' mean size.", "method": "Plane-wave PAW DFT in our DFT code. rev-vdW-DF2 made the structures and vibrations, from starts that learned potentials proposed, and r²SCAN+rVV10, optB88-vdW and RPBE are single points on those structures. optB88-vdW is close kin to rev-vdW-DF2, so their agreement shows little. RPBE has no dispersion, so it binds large fragments too weakly, to the slab and to each other. A star marks what is adsorbed. Energies are electronic, with no zero-point energy unless they say so. PET-MAD ran with D3 dispersion. The slab is Al56Ni56, with its lowest 56 atoms held, in a cell of 1.64 nm² by 30 Å, with a dipole correction. Its k-mesh is 2×2 shifted for structures and 3×3 for energies, which are extrapolated from a Gaussian smearing of 0.2 eV. Each energy had a search for lower electronic states. rev-vdW-DF2's also tested for a magnet, and the other methods have spin only where it found one. In a bond or a structure the slab's atoms are marked (s) and the layer's (l), and z is from the slab's highest atom under the layer alone. Atoms count as bonded within 1.22 times the sum of their covalent radii plus 0.1 Å, and hollows of different stacking aren't told apart. Wavenumbers are with the slab held still, so by the reduced mass the stretch of a bond to one of its atoms is too low, by up to about half where that atom is much the lighter. The layer is held still too, so the stretch of a heavy atom's bond to one of its light atoms can be several times too low. The layer serves as the surface. Its atoms stay near their places in the lowest arrangement found in which all touch the slab, and none of the slab's moves by over about 1.8 Å. Each energy is taken against that layer alone. Whatever the equation names is added to the whole layer. Whether such a layer would form, or last at a process's temperature, isn't tested here. Each reactant and product is at its lowest found, in a cell of its own with the whole layer. But Ni(iPr-dad)2* was sought by landing the free molecule, so a lower form may lie behind a barrier. A path may pass through such a form, and the values still count from the given one.", "the_layer_alone_in_rev-vdW-DF2": {"copies_by_their_bonds": {"Ni to 2 Al and 1 Ni": 16, "Ni to 2 Al and 2 Ni": 6, "Ni to 1 Al": 6, "Ni to 1 Al and 2 Ni": 4, "Ni to 1 Ni": 4}, "contacts_of_bonding_length_between_copies": {"Ni–Ni": 108}}, "search": "The learned potential PET-MAD began 18 scans and 40 guesses with the bonds half made, and refined the lowest. Another search began from a low pose of Ni(iPr-dad)2* that DFT had relaxed. DFT tried only the lowest few paths, and a lower one may exist. Moves between sites are taken to be faster than the step.", "known_errors": ["Against 15 barriers of small molecules on Ru, Rh, Ir and NiAl, derived from measurements (three are those of functionals that match molecular beams, one of them RPBE), the mean absolute error was 0.41 eV (46% of the mean size) in rev-vdW-DF2, 0.50 (55%) in r²SCAN+rVV10, 0.35 (39%) in optB88-vdW and 0.16 (18%) in RPBE. On average rev-vdW-DF2 put the 7 from the gas 0.56 eV (77%) too low, the 5 splittings on the surface 0.29 eV (31%) too low and the 3 recombinations 0.28 eV (22%) too high. In rev-vdW-DF2, 29 differences between them of over 0.2 eV (0.87 on average) were 58% off, and 86% had the right sign. So rev-vdW-DF2 missed our pass mark (0.2 eV and 25%, with differences under 50% off and 85% right in sign). RPBE met it. Trends between faces are barely tested. No measured case had a halogen, a precursor or a large ligand, or was on Mo or a silicide.", "In all 26 whole reactions that were checked against tabulated enthalpies (of metal halides, carbonyls and RuO₄), all four methods put the way from the gaseous precursor to the film too far uphill, by a mean 1.6 to 1.9 eV a molecule (47% to 57% of the mean size). Their spread doesn't show this error, and how it's shared among the steps is unknown.", "That check is of clean faces. Among spectators only two values were checked, water's binding among O on Ru and CO's barrier to burning among O on Rh (with 0.44 of a layer, against the measured 0.5), and the mean absolute error was 0.18 eV (20% of the mean size) in rev-vdW-DF2, 0.33 (37%) in r²SCAN+rVV10, 0.18 (21%) in optB88-vdW and 0.27 (30%) in RPBE. These are too few for a pass.", "A lower arrangement may exist. A fragment that is no step's reactant has seldom had such a start.", "Of 161 random states and tops on covered faces, a search twice as long from another seed found one lower by over 0.1 eV for 29 (18%), by 1.12 eV at most, and only a higher one for 25. It found one for 1 of the 2 that had none.", "In 14 random cases with no spin in the narrower cells, VASP's r²SCAN+rVV10 gave the saddles' heights over their two ends within 0.008 eV of this program's on average (1.0% of their mean size), and 0.04 eV at worst."], "outcome": "The top is a saddle that was converged on DFT's forces, with a negative curvature along its mode. DFT relaxations from its two sides gave the structures before and after it. Those could stop at 0.05 eV/Å, so either may be a shelf and no true minimum.", "top_above_the_reactants_eV": {"covered": {"rev-vdW-DF2": 0.91, "r²SCAN+rVV10": 0.93, "optB88-vdW": 1.04, "RPBE": 1.26, "range": "0.35 eV, 34% of their mean size (0.13 eV without RPBE)"}, "clean": {"rev-vdW-DF2": 0.88, "r²SCAN+rVV10": 0.95, "optB88-vdW": 0.98, "RPBE": 0.87}}, "top_above_the_free_molecule_eV": {"covered": {"rev-vdW-DF2": -3.07, "r²SCAN+rVV10": -3.35, "optB88-vdW": -3.17, "RPBE": 0.35, "range": "3.70 eV, 149% of their mean size (0.28 eV without RPBE)", "signs": "differ, but only by RPBE's"}, "clean": {"rev-vdW-DF2": -0.88, "r²SCAN+rVV10": -1.08, "optB88-vdW": -0.97, "RPBE": 1.69}}, "rise_of_the_top_from_the_clean_face_eV": {"rev-vdW-DF2": -2.19, "r²SCAN+rVV10": -2.27, "optB88-vdW": -2.2, "RPBE": -1.35, "range": "0.92 eV, 46% of their mean size (0.08 eV without RPBE)", "signs": "agree"}, "rates": {"about": "By transition-state theory, at kT/h over the highest in free energy of the top and the two sides, with no tunnelling, diffusion or count of equivalent paths. Where two fragments meet, a constant is per site, and is to be multiplied by both coverages. The adsorbate's atoms vibrate harmonically on a rigid slab, with imaginary modes and those under 50 cm⁻¹ raised to that, which understates the entropy of what is loosely bound. They leave out the layer's own vibrations and the entropy of its arrangements. The products apart have no energy here, so no rise to them is counted.", "°C": [200, 300, 400], "forward": {"rev-vdW-DF2_zero_point_change_to_the_top_eV": -0.26, "rev-vdW-DF2_prefactor_over_the_top_at_300_°C_per_s": "1.7e+13", "log10_rate_constant_per_s": {"rev-vdW-DF2": [6.1, 7.5, 8.4], "r²SCAN+rVV10": [6.0, 7.3, 8.3], "optB88-vdW": [4.7, 6.3, 7.5], "RPBE": [2.5, 4.4, 5.9], "range": [3.6, 3.1, 2.5], "range_without_RPBE": [1.4, 1.2, 0.9]}}, "from_the_gas": {"about": "Of an ideal gas that is trapped at every collision, and then either leaves or takes this step, on 15 sites a nm².", "collisions_per_site_and_s_at_10_Pa": [4400.0, 4000.0, 3700.0], "log10_chance_per_collision": {"rev-vdW-DF2": [0.0, 0.0, 0.0], "r²SCAN+rVV10": [0.0, 0.0, 0.0], "optB88-vdW": [0.0, 0.0, 0.0], "RPBE": [-8.7, -8.4, -8.1], "range": [8.7, 8.4, 8.1], "range_without_RPBE": [0.0, 0.0, 0.0]}}}, "in_rev-vdW-DF2": {"apart": {"Ni(iPr-dad)2*": "Ni to 5 Ni; N to 1 Ni (×3); C to 1 Ni (×3); N to 2 Ni"}, "along_the_path": {"before": {"eV_against_the_top_on_the_structures_mesh": -0.89, "parting_C32–H33_Å": 1.11, "bonded": "Ni to 5 Ni; N to 1 Ni (×3); C to 1 Ni (×3); N to 2 Ni"}, "top": {"eV_against_the_top_on_the_structures_mesh": 0.0, "parting_C32–H33_Å": 1.62, "bonded": "Ni to 5 Ni; N to 1 Ni (×3); C to 1 Ni (×4); N to 2 Ni; H to 1 Ni"}, "after": {"eV_against_the_top_on_the_structures_mesh": -0.64, "parting_C32–H33_Å": 2.86, "bonded": "Ni to 5 Ni; N to 1 Ni (×3); C to 1 Ni (×4); N to 2 Ni; H to 3 Ni"}}, "at_the_top": {"bonds_to_the_slab_Å": {"Ni1–Ni(l)": [2.45, 2.45, 2.45, 2.55, 2.56], "N12–Ni(l)": [1.94], "C13–Ni(l)": [2.08], "C15–Ni(l)": [2.01], "N17–Ni(l)": [1.91, 1.94], "H33–Ni(l)": [1.72], "N38–Ni(l)": [1.91], "C39–Ni(l)": [2.19], "C41–Ni(l)": [2.04], "N43–Ni(l)": [1.91]}, "own_bonds_Å": {"C2–C6": 1.53, "C6–C8": 1.53, "Ni1–N12": 1.89, "C6–N12": 1.49, "N12–C13": 1.39, "C13–C15": 1.49, "C15–N17": 1.39, "N17–C18": 1.49, "C18–C20": 1.52, "C18–C24": 1.53, "C28–C32": 1.51, "C32–C34": 1.51, "C32–N38": 1.39, "N38–C39": 1.39, "C39–C41": 1.49, "Ni1–N43": 1.91, "C41–N43": 1.42, "N43–C44": 1.5, "C44–C46": 1.53, "C44–C50": 1.53}, "bader_charge_e": -0.94, "bader_charges_e": {"Ni1": 0.45, "C2": 0.02, "C6": 0.33, "C8": 0.0, "N12": -1.03, "C13": 0.29, "C15": 0.3, "N17": -1.02, "C18": 0.33, "C20": 0.01, "C24": 0.01, "C28": 0.01, "C32": 0.39, "C34": 0.03, "N38": -1.05, "C39": 0.28, "C41": 0.22, "N43": -0.97, "C44": 0.31, "C46": 0.02, "C50": 0.01}, "work_function_eV": {"the_layer_alone": 5.33, "with_it": 3.64}, "moment_of_the_cell_μB": {"the_layer_alone": 5.74, "with_it": 3.97}, "wavenumbers_cm-1": "993i 56 60 64 70 72 81 86 94 98 112 125 135 142 150 156 170 179 184 202 206 217 219 223 227 236 238 242 250 259 265 283 294 313 318 341 349 363 383 385 397 408 425 429 458 472 500 516 521 560 586 596 629 641 654 688 729 767 803 808 822 847 880 896 897 899 902 908 916 917 925 926 928 940 966 968 1002 1027 1064 1077 1083 1099 1102 1113 1117 1138 1146 1149 1156 1167 1173 1215 1216 1268 1277 1293 1296 1299 1300 1315 1327 1333 1333 1339 1341 1344 1346 1352 1359 1361 1362 1373 1408 1414 1416 1419 1420 1423 1429 1429 1431 1436 1439 1441 1445 1446 1449 1452 2866 2889 2889 2902 2914 2920 2924 2925 2934 2936 2942 2948 2959 2969 2974 2978 2980 2981 2989 2995 2996 2999 2999 3003 3006 3009 3010 3012 3014 3016 3019", "structure_Å": "Ni1 0.00 0.00 3.93; C2 1.72 -1.36 6.90; H3 1.50 -2.02 7.75; H4 1.19 -0.41 7.04; H5 2.80 -1.15 6.90; C6 1.31 -2.03 5.58; H7 0.23 -2.22 5.61; C8 2.04 -3.36 5.38; H9 1.73 -4.06 6.17; H10 1.79 -3.81 4.41; H11 3.13 -3.25 5.44; N12 1.48 -1.04 4.48; C13 2.77 -0.78 4.04; H14 3.53 -1.53 4.30; C15 3.37 0.59 4.10; H16 4.31 0.56 4.68; N17 2.64 1.76 4.15; C18 2.81 2.68 5.31; H19 2.39 2.12 6.17; C20 1.99 3.95 5.11; H21 2.00 4.55 6.04; H22 2.42 4.57 4.30; H23 0.95 3.73 4.83; C24 4.27 3.02 5.60; H25 4.71 3.54 4.74; H26 4.31 3.69 6.48; H27 4.88 2.14 5.83; C28 -3.87 -3.37 5.22; H29 -3.83 -2.73 6.13; H30 -4.76 -3.09 4.64; H31 -4.00 -4.41 5.53; C32 -2.58 -3.23 4.43; H33 -3.07 -4.12 3.16; C34 -1.46 -4.11 4.92; H35 -1.22 -3.86 5.98; H36 -0.56 -3.98 4.31; H37 -1.75 -5.17 4.88; N38 -2.21 -1.96 4.00; C39 -3.18 -0.97 3.82; H40 -4.20 -1.22 4.12; C41 -2.90 0.47 4.08; H42 -3.69 0.89 4.73; N43 -1.59 0.96 4.38; C44 -1.48 1.76 5.65; H45 -0.42 2.05 5.69; C46 -1.78 0.85 6.85; H47 -1.20 -0.07 6.79; H48 -1.53 1.38 7.78; H49 -2.85 0.59 6.88; C50 -2.32 3.04 5.66; H51 -2.06 3.69 4.81; H52 -3.40 2.83 5.61; H53 -2.13 3.59 6.60; Ni(l) 1.50 -1.62 2.64; Ni(l) 1.29 1.88 2.80; Ni(l) 0.15 0.15 1.48; Ni(l) -1.05 -1.71 2.51; Ni(l) -1.06 1.89 2.80; Ni(l) 3.78 1.85 2.59; Ni(l) -2.21 -3.72 1.73; Ni(l) -3.41 -1.71 1.77; Ni(l) -3.47 1.84 2.68"}}, "notes": ["Ni(iPr-dad)2* is bound differently on the clean face (Ni to 2 Al and 1 Ni; N to 1 Al (×2); C to 1 Ni), so the two faces' values are of unlike states.", "The two faces' tops are bound in unlike ways, so their difference includes a change of path."], "doubts": ["Some of these results are doubtful; see the notes after them."], "notes_on_the_results": {"doubts": ["Ni(iPr-dad)2* moves an atom of the slab or the layer by 1.0 Å, so it doesn't simply lie on the face as that was cut.", "Ni(iPr-dad)2* has a moment in r²SCAN+rVV10 and RPBE that differs from rev-vdW-DF2's by over 2 μB, so that energy may include the slab's own magnetism.", "The top moves an atom of the slab or the layer by 1.11 Å, so it doesn't simply lie on the face as that was cut.", "The top has a moment in r²SCAN+rVV10 and RPBE that differs from rev-vdW-DF2's by over 2 μB, so that energy may include the slab's own magnetism.", "The layer alone has a moment in r²SCAN+rVV10 and RPBE that differs from rev-vdW-DF2's by over 2 μB, so that energy may include the slab's own magnetism.", "The layer alone had the program's warning on its electronic state: unconfirmed state."]}, "run_times": ["a search for a fragment's layers with the learned potential PET-MAD (151 atoms): 4,336 s on 16 vCPUs (AMD EPYC).", "anneals by molecular dynamics, and relaxations with a learned potential, and not DFT (148 atoms): 65 s on one shared H100.", "relaxations with a learned potential, and not DFT (148 atoms): 2 s on one shared H100.", "rev-vdW-DF2 relaxation of a slab in our DFT code, 5 runs (148 atoms): 333 to 999 s each on 16 vCPUs (AMD EPYC).", "rev-vdW-DF2 single point on a slab in our DFT code, with a search for lower electronic states, 3 runs (148 to 201 atoms): 835 to 3,649 s each on 32 vCPUs (AMD EPYC, Intel Xeon).", "a search for a fragment's poses with the learned potential PET-MAD (201 atoms): 3,916 s on 16 vCPUs (AMD EPYC).", "a search for a step's saddles with the learned potential PET-MAD, 2 runs (201 atoms): 2,480 to 3,264 s each on 16 vCPUs (AMD EPYC).", "rev-vdW-DF2 search for a saddle and its ends in our DFT code, with the learned potential PET-MAD choosing the steps, 2 runs (201 atoms): 2,725 to 2,905 s each on 16 vCPUs (AMD EPYC, Intel Xeon).", "r²SCAN+rVV10 single point on a slab in our DFT code, with a search for lower electronic states, 2 runs (148 to 201 atoms): 1,044 to 1,238 s each on 32 vCPUs (AMD EPYC).", "optB88-vdW single point on a slab in our DFT code, with a search for lower electronic states, 2 runs (148 to 201 atoms): 426 to 543 s each on 32 vCPUs (AMD EPYC).", "RPBE single point on a slab in our DFT code, with a search for lower electronic states, 2 runs (148 to 201 atoms): 381 to 408 s each on 32 vCPUs (AMD EPYC).", "rev-vdW-DF2 single point on a slab in our DFT code, with a search for lower electronic states (148 atoms): 1,068 s on 16 vCPUs (Intel Xeon).", "rev-vdW-DF2 force constants of an adsorbate by finite differences in our DFT code, 9 runs (201 atoms): 1,358 to 2,589 s each on 16 vCPUs (AMD EPYC, Intel Xeon)."]}